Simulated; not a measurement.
{"formula": "Ca2ZrPt4Ge3", "space_group": "P-4m2", "property": "plasma frequency and Fermi velocity", "method": {"name": "r²SCAN", "program": "The DFT code and BoltzTraP2 26.3.1", "known_error": "In our tests on 28 metals, its plasma frequencies missed the measured ones by 13% in the median and were mostly too high, most of all in the magnets Fe and FeSn, at 1.7 and 2.6 times the measured."}, "notes": ["BoltzTraP2 interpolated the bands from 270 irreducible k-points. The sums over the Fermi surface are at 300 K, without spin–orbit coupling. The plasma frequency is Drude's, unscreened. All electrons are taken to have one mean free path λ, which isn't calculated. Correlations that make electrons heavier are left out."], "structure": {"cell": {"a": 4.129, "c": 11.288}, "sites": [["Ca", "2g", 0, 0.5, 0.2671], ["Zr", "1a", 0, 0, 0], ["Pt", "1c", 0.5, 0.5, 0.5], ["Pt", "1d", 0, 0, 0.5], ["Pt", "2g", 0, 0.5, 0.849], ["Ge", "1b", 0.5, 0.5, 0], ["Ge", "2g", 0, 0.5, 0.6324]], "relaxed_in": "r²SCAN", "starting_structure": "a calculated one from the Alexandria database"}, "values": {"plasma_frequency_eV": 3.05, "rms_fermi_velocity_1e5_m_per_s": 3.6, "resistivity_times_mean_free_path_1e-16_ohm_m2": 21.3, "lowest_plasma_frequency_eV": 2.79, "highest_plasma_frequency_eV": 3.17, "resistivity_times_mean_free_path_along_best_axis_1e-16_ohm_m2": 19.1, "resistivity_times_mean_free_path_along_worst_axis_1e-16_ohm_m2": 27.9}, "ground_state": {"method": "r²SCAN", "program": "dft", "energy_above_hull_meV_per_atom": 83, "magnetic_order": "none"}, "notes_on_the_results": {"notes": ["The plasma frequency is 3.17 eV in the ab plane and 2.79 along c, with a root mean square of 3.05. On their own k-mesh, these sums have 0.53 states per eV and atom at the Fermi level.", "The resistivity times λ is 19.1 × 10⁻¹⁶ Ω m² in the ab plane and 27.9 along c, with a harmonic mean of 21.3."]}, "run_times": {"this_property": ["r²SCAN single point with band energies (10 atoms, 256 k-points, bands at 50 k-points): 38 s on 4 vCPUs (Intel Xeon).", "r²SCAN single point with band energies, 4 runs (10 atoms, 256 k-points): from 14 s (bands at 105 k-points) to 82 s (bands at 320 k-points) on 16 vCPUs, summing to 2.3 min.", "BoltzTraP2, band interpolation and Boltzmann transport, 3 runs (10 atoms): from 2 s (6 bands, 50 irreducible k-points) to 3 s (7 bands, 270 irreducible k-points) on 4 vCPUs (Intel Xeon), summing to 8 s.", "Together these used 39 vCPU-minutes."]}}